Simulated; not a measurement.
{"formula": "La2MgNiO6", "space_group": "R-3", "property": "phonon spectrum", "method": {"name": "harmonic phonons by finite displacements in r²SCAN+U", "program": "The DFT code for the forces and phonopy 4.13 for the interpolation, with our own scripts for the force constants and sums", "known_error": "In our tests of r²SCAN on insulators without moments, the highest optical frequency at Γ, without any longitudinal shift, was typically 1.3% from the measured one (91 crystals) and the entropy at 298 K 1.2% (62), with nine in ten within about 6 and 4%, but one soft polar mode was 30% too low."}, "notes": ["The force constants are from frozen waves at 4 distinct wavevectors, on a superlattice that is at least 10 Å across.", "The LO–TO splitting is from Born charges and ε∞ found by perturbation theory with r²SCAN+U.", "The sums over the modes are given whether or not the crystal survives to each temperature, and leave out anharmonicity and thermal expansion.", "An instability between the calculated wavevectors could be missed, as could a weak one to a uniform strain.", "The Debye temperature is that of a Debye spectrum with the same mean frequency, and can lie far from the usual one, which rests on the sound waves.", "The dispersion's lines are in the reciprocal axes of the conventional cell, and run from Γ up to the wave that doubles the primitive cell. A point with * is interpolated, which is least sure for the lowest branches, and can make a real mode imaginary. At ζ = 0 the longitudinal modes have their shift for that direction.", "Wavevectors q are in the reciprocal axes of the conventional cell.", "The remaining notes are on the crystal's structure and ground state.", "In a compound of low-spin Fe, Co or Ni without moments, the gap in r²SCAN+U can be too wide as well as too narrow."], "structure": {"cell": {"a": 5.476, "c": 13.177}, "sites": [["La", "6c", 0, 0, 0.2508], ["Mg", "3a", 0, 0, 0], ["Ni", "3b", 0, 0, 0.5], ["O", "18f", 0.0152, 0.4569, 0.2475]], "relaxed_in": "r²SCAN+U (U = 2.4 eV on Ni)", "starting_structure": "a calculated one from the Materials Project"}, "values": {"has_imaginary_modes": false, "highest_frequency_cm-1": 710, "optical_frequencies_at_gamma_cm-1": [65, 65, 129, 143, 160, 160, 172, 172, 227, 288, 288, 355, 372, 372, 384, 386, 427, 427, 432, 455, 455, 576, 576, 615, 627, 627, 702], "frequencies_at_zone_boundary_cm-1": {"q = (0, 1/2, 1)": [70, 84, 100, 124, 129, 137, 188, 198, 202, 224, 273, 293, 295, 326, 339, 345, 350, 371, 385, 388, 441, 460, 489, 496, 577, 607, 622, 629, 642, 674], "q = (1/2, 0, 1/2)": [87, 99, 112, 114, 118, 130, 153, 168, 184, 197, 264, 274, 280, 339, 339, 349, 357, 371, 379, 408, 410, 436, 503, 504, 572, 576, 614, 622, 694, 710], "q = (0, 0, 3/2)": [113, 113, 120, 120, 130, 132, 194, 194, 199, 199, 262, 272, 338, 338, 339, 340, 346, 346, 405, 405, 438, 438, 467, 468, 568, 568, 622, 622, 686, 709]}, "dispersion_cm-1": {"(ζ, 0, 0)": {"ζ = 0": [0, 0, 0, 65, 65, 129, 143, 160, 160, 172, 227, 239, 288, 290, 355, 372, 384, 386, 416, 427, 427, 432, 455, 494, 576, 576, 615, 627, 699, 702], "ζ = 3/4*": [83, 99, 113, 117, 136, 142, 177, 185, 196, 199, 244, 269, 304, 329, 345, 350, 362, 368, 402, 411, 421, 435, 476, 491, 570, 580, 608, 634, 683, 699], "ζ = 3/2": [70, 84, 100, 124, 129, 137, 188, 198, 202, 224, 273, 293, 295, 326, 339, 345, 350, 371, 385, 388, 441, 460, 489, 496, 577, 607, 622, 629, 642, 674]}, "(ζ, ζ, 0)": {"ζ = 0": [0, 0, 0, 65, 65, 129, 143, 160, 160, 172, 227, 239, 288, 290, 355, 372, 384, 386, 416, 427, 427, 432, 455, 494, 576, 576, 615, 627, 699, 702], "ζ = 1/3*": [77, 96, 97, 118, 128, 142, 179, 185, 196, 233, 247, 274, 291, 324, 335, 354, 362, 371, 393, 410, 425, 437, 494, 500, 574, 592, 609, 622, 681, 688], "ζ = 1/2": [70, 84, 100, 124, 129, 137, 188, 198, 202, 224, 273, 293, 295, 326, 339, 345, 350, 371, 385, 388, 441, 460, 489, 496, 577, 607, 622, 629, 642, 674]}, "(0, 0, ζ)": {"ζ = 0": [0, 0, 0, 65, 65, 129, 160, 160, 172, 172, 227, 231, 288, 288, 372, 372, 380, 386, 413, 427, 427, 438, 455, 455, 576, 576, 627, 627, 690, 702], "ζ = 3/4*": [71, 71, 117, 118, 118, 123, 164, 164, 187, 187, 231, 245, 309, 309, 356, 364, 364, 376, 416, 416, 440, 447, 447, 454, 572, 572, 625, 625, 686, 707], "ζ = 3/2": [113, 113, 120, 120, 130, 132, 194, 194, 199, 199, 262, 272, 338, 338, 339, 340, 346, 346, 405, 405, 438, 438, 467, 468, 568, 568, 622, 622, 686, 709]}}, "density_of_states": {"bin_width_cm-1": 40, "percent_of_modes": [0, 3, 10, 9, 9, 4, 5, 5, 10, 9, 8, 4, 5, 0, 6, 7, 2, 5]}, "mean_frequency_cm-1": 346, "mean_frequency_by_element_cm-1": {"La": 130, "Mg": 365, "Ni": 376, "O": 410}, "debye_temperature_of_the_mean_frequency_K": 664, "widest_gap_cm-1": 60, "branch_groups": [{"branches": 24, "range_cm-1": [0, 508], "kinetic_energy_percent": {"O": 54, "La": 25, "Mg": 12}}, {"branches": 4, "range_cm-1": [568, 634], "kinetic_energy_percent": {"O": 84, "Ni": 14}}, {"branches": 2, "range_cm-1": [642, 710], "kinetic_energy_percent": {"O": 90}}], "zero_point_energy_meV_per_atom": 64.3, "vibrational_free_energy_meV_per_atom": {"50 K": 64, "100 K": 63, "200 K": 53, "298 K": 37, "600 K": -51, "1000 K": -223}, "vibrational_entropy_J_per_K_mol_atoms": {"50 K": 1.3, "100 K": 4.9, "200 K": 12.9, "298 K": 19.9, "600 K": 35.0, "1000 K": 47.1}, "isochoric_heat_capacity_J_per_K_mol_atoms": {"50 K": 3.0, "100 K": 7.9, "200 K": 15.4, "298 K": 19.3, "600 K": 23.2, "1000 K": 24.3}, "isochoric_specific_heat_at_298_K_J_per_g_K": 0.423, "mean_on_site_force_constant_N_per_m": {"La": 174, "Mg": 203, "Ni": 585, "O": 186}, "rms_displacement_along_one_axis_at_298_K_Å": {"La": 0.071, "Mg": 0.066, "Ni": 0.051, "O": 0.088}, "rms_displacement_along_one_axis_at_0_K_Å": {"La": 0.033, "Mg": 0.046, "Ni": 0.032, "O": 0.058}, "rms_displacement_by_axis_at_298_K_Å": {"La": {"c": 0.07, "perpendicular to c": 0.071}, "Mg": {"c": 0.065, "perpendicular to c": 0.066}, "Ni": {"c": 0.051, "perpendicular to c": 0.051}, "O": {"c": 0.093, "perpendicular to c": 0.085}}}, "ground_state": {"method": "r²SCAN+U", "program": "dft", "energy_above_hull_meV_per_atom": 0, "magnetic_order": "none"}, "notes_on_the_results": {"notes": ["The optical frequencies at Γ are without the shift of the longitudinal modes, which takes none above the highest.", "The zone's boundary is listed only where a wave doubles the cell. The softest mode there has 73% of its kinetic energy on La and 27% on O. O moves furthest."]}, "run_times": {"this_property": ["r²SCAN+U single point, 13 runs (10 atoms, 6×6×6 k-mesh): 10 to 34 s each on 4 vCPUs (AMD EPYC), summing to 5.8 min.", "r²SCAN+U single point, 38 runs (20 atoms, 108 k-points): 14 to 29 s each on 16 vCPUs (AMD EPYC), summing to 12 min.", "r²SCAN+U DFPT permittivity and Born charges with their ground state (10 atoms, 5×5×5 k-mesh, 6×6×6 k-mesh for the field's response in a reduced basis, 10×10×10 k-mesh for the sum of the electric susceptibility): 1.8 min on 16 vCPUs (AMD EPYC).", "phonopy, phonon spectrum and thermal properties from given force constants (10 atoms): 6 s on 4 vCPUs (AMD EPYC).", "phonopy, phonon density of states from given force constants (10 atoms): 3 s on 4 vCPUs (AMD EPYC).", "phonopy, phonon dispersion from given force constants (10 atoms): 2 s on 4 vCPUs (AMD EPYC).", "Together these used 4.1 vCPU-hours."]}}